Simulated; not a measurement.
{"formula": "MnPd3O8", "space_group": "R-3m", "property": "electric field gradients and quadrupole couplings", "method": {"name": "r²SCAN", "program": "dft", "known_error": "In our tests on 74 crystals, none a known magnet or with a U, 83 quadrupole couplings lay typically 10% from the measured ones, but small ones can be far off, and in four salts with nearly degenerate d orbitals Fe's Mössbauer splittings were mostly 1.6 to 3 times too large."}, "notes": ["The gradients are for atoms at rest. Vzz is the tensor's principal value of largest size. A coupling is the size of eQVzz/h, for the isotope's tabulated quadrupole moment Q (Stone, IAEA, INDC(NDS)-0833, 2021). A site's number counts its element's sites in the structure's order.", "The gradients are those of the magnetic state, whose order, uneven filling of the orbitals or slight distortion can give a site a gradient or an asymmetry that the structure's symmetry forbids. Where it makes a site's atoms differ, the largest is given. An NQR line leaves out the hyperfine field of that order, which would split it.", "The remaining notes are on the crystal's structure and ground state.", "r²SCAN can choose the wrong magnetic order, or give one to a crystal that really has none."], "caution": "The crystal's structure or ground state is in some doubt; see the notes after the results.", "values": {"sites": {"Mn": {"Vzz_1e21_V_per_m2": -2.69, "asymmetry": 0.0, "Vzz_axis": "along c", "isotope": "55Mn", "quadrupole_coupling_size_MHz": 21.5, "highest_NQR_line_MHz": 6.45}, "Pd": {"Vzz_1e21_V_per_m2": null}, "O1": {"Vzz_1e21_V_per_m2": -5.97, "asymmetry": 0.0, "isotope": "17O", "quadrupole_coupling_size_MHz": 3.7, "highest_NQR_line_MHz": 1.11}, "O2": {"Vzz_1e21_V_per_m2": -7.31, "asymmetry": 0.5, "isotope": "17O", "quadrupole_coupling_size_MHz": 4.52, "highest_NQR_line_MHz": 1.3}}}, "structure": {"cell": {"a": 6.061, "c": 14.107}, "sites": [["Mn", "3a", 0, 0, 0], ["Pd", "9d", 0.5, 0, 0.5], ["O", "6c", 0, 0, 0.2365], ["O", "18h", 0.1422, 0.8578, 0.0836]], "relaxed_in": "r²SCAN", "starting_structure": "a calculated one, made by putting other elements into a structure from the Materials Project or the Crystallography Open Database and relaxing it with the learned potential PET-OMat"}, "ground_state": {"method": "r²SCAN", "program": "dft", "energy_above_hull_meV_per_atom": 45, "magnetic_order": "antiferromagnetic"}, "notes_on_the_results": {"notes": ["In 10²¹ V/m², Vzz comes out as +1.59 (asymmetry 0.28) at Pd. That isn't given as a value, since it's what is left of large parts that cancel, on which our codes have disagreed.", "By Löwdin's projections, Mn's d orbitals hold 5.01 electrons, and dxy + dx²−y² − (dxz + dyz)/2 − dz² is −0.01, with z along the axis of Vzz. These counts move charge from anions to cations, so they compare only between sites with like neighbours, and to about 0.03 electron. A positive imbalance makes Vzz more positive, but uneven p orbitals, which aren't counted, often outweigh it.", "The remaining notes are on the crystal's structure and ground state.", "Without a U, the gap in r²SCAN of a compound with moments on an open d shell can be several times too narrow."]}, "run_times": {"this_property": ["r²SCAN single point with electric field gradients (24 atoms, 200 k-points, spin-polarised): 48 s on 16 vCPUs (AMD EPYC).", "r²SCAN single point (24 atoms, 200 k-points, spin-polarised): 38 s on 16 vCPUs (AMD EPYC).", "Together these used 23 vCPU-minutes."]}}